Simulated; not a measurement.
{"formula": "Ba3(AsO4)2", "space_group": "R-3m", "property": "point defect", "of": {"defect": "interstitial H"}, "method": {"name": "HSE06 supercell at one k-point, with the atoms held where r²SCAN left them after a search in PBEsol, and corrected for its size", "program": "VASP 6.6.1, with our DFT code for the band gap and the permittivities, and pydefect 0.10.1 for the correction", "known_error": "This sort of defect wasn't checked systematically, but donors' levels deeper than 0.1 eV were 0.3 eV from measured ones on average, and anion vacancies' 0.5 eV."}, "notes": ["Charges from +1 to −1 were calculated, in a supercell of 52 atoms whose images lie 9.7 Å apart. There, at one mean-value k-point, away from Γ, VASP relaxed eleven defect structures with PBEsol, and then, with r²SCAN, the best at each charge that the defect held. A relaxation stops, often at its first step in the second functional, once it is predicted to gain under 4 meV more in the first or 8 meV in the second, and that gain is counted. One that runs out of steps may have up to 50 meV left. The size correction (after Kumagai and Oba) uses a static permittivity of 10 to 23 by axis.", "Only its likeliest places were calculated, so a lower one may have been missed. Only the nearest neighbours are listed, so longer bonds may be left out.", "The remaining notes are on the crystal's structure and ground state.", "The gap in r²SCAN is typically 20 to 30% too narrow, by our tests."], "caution": "Some of these results are doubtful; see the notes after them.", "values": {"host_band_gap_eV": 6.28, "stable_charges": [1, -1], "transition_levels": [{"charges": "+1/-1", "above_valence_band_eV": 4.34, "below_conduction_band_eV": 1.94}]}, "structure": {"cell": {"a": 5.783, "c": 21.291}, "sites": [["Ba", "3a", 0, 0, 0], ["Ba", "6c", 0, 0, 0.2061], ["As", "6c", 0, 0, 0.4071], ["O", "6c", 0, 0, 0.3279], ["O", "18h", 0.1595, 0.8405, 0.5659]], "relaxed_in": "r²SCAN", "starting_structure": "a measured one from the Crystallography Open Database"}, "ground_state": {"method": "r²SCAN", "program": "our DFT code", "energy_above_hull_meV_per_atom": 0, "magnetic_order": "none"}, "notes_on_the_results": {"notes": ["VASP then ran HSE06 on four of the defect's structures and on the perfect cell, with the atoms held. Those are the states that were stable in r²SCAN or might become so, and the hybrid hasn't tested any other charge. The valence-band top is the perfect cell's highest level, moved by r²SCAN's step from its k-point to the true top, and the gap of 6.3 eV is HSE06's by our DFT code.", "As the Fermi level rises through the gap, the defect's charge goes from +1 to −1. (+1/−1) lies 4.34 eV above the valence-band top and 1.94 eV below the conduction-band bottom. It takes more than one electron at once (negative U), and there the charge 0 lies 0.55 eV higher.", "Counting from the valence-band top, the study from r²SCAN's energies, in the same gap, has (+1/−1) at 4.27 eV.", "At a charge of +1, it has 1 O at 1.10 Å. At a charge of −1, it has 1 O at 0.99 Å, and one O atom has moved 1.2 Å towards it.", "In r²SCAN the lowest state at a charge of −1 came from the proton's own structure, and lies 0.35 eV below the best from the other starting structures.", "HSE06 often makes so wide a gap too narrow, by a few tenths of an eV or, in the widest, by over 2 eV, so levels may lie further from one edge or both than is given, and one just inside the true gap may be missed."]}, "run_times": {"this_property": ["Our DFT code, r²SCAN single point (13 atoms, 4×4×4 k-mesh): 7 s on 4 vCPUs (AMD EPYC).", "Our DFT code, HSE06 single point with band energies (13 atoms, 25 k-points, bands at 1 k-point): 20 s on 16 vCPUs (AMD EPYC).", "Our DFT code, r²SCAN single point with band energies (13 atoms, 108 k-points, bands at 4 k-points): 11 s on 4 vCPUs (AMD EPYC).", "Our DFT code, r²SCAN DFPT Γ-point phonons, permittivity and Born charges with their ground state (13 atoms, 4×4×4 k-mesh, further k-points of its own for the field's response): 24 s on 16 vCPUs (AMD EPYC).", "pydefect, finite-size charge corrections, 15 runs: 2 to 5 s each on 4 vCPUs, summing to 45 s.", "Its runs, timed or not, include those on the perfect crystal, and the semilocal search for the defect's structures."]}}